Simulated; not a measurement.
{"subject": "SiGe with Tl on 1.56% of the Si sites (3.7×10²⁰ cm⁻³)", "series": ["Dopants on 1.56% of the Si sites of SiGe (3.7×10²⁰ cm⁻³)", "Tl on Si in SiGe"], "host": {"name": "SiGe", "space_group": "F-43m", "conventional_vectors_ang": {"a": [5.547, 0.0, 0.0], "b": [0.0, 5.547, 0.0], "c": [0.0, 0.0, 5.547]}, "about": "Its lattice was relaxed beforehand in our DFT code, with r²SCAN. It's an ordered model of an alloy whose real crystals are usually disordered.", "conduction_edge_at": "0.83 of the way from Γ to X", "valence_edge_at": "Γ"}, "cell": {"about": "One neutral dopant in a periodic cell with the undoped lattice, so the dopants form an ordered array, all of them substitutional, with no pairs, clusters or compensating defects. It doesn't show whether so much can be dissolved, or how much of it would be active in a real sample. In particular, one neutral dopant can't form a negative DX centre by taking another's electron.", "formula": "Ge64Si63Tl", "nearest_dopants_apart_ang": 15.7, "vectors_ang": [[0.0, 11.094, 11.094], [11.094, 0.0, 11.094], [11.094, 11.094, 0.0]]}, "structure": {"method": "r²SCAN in VASP 6.6.1 (our patched build), on a k-mesh of 3×3×3, through Γ, with our own optimiser. PBEsol first relaxed 6 starts with no symmetry in a cell of 64 atoms: the dopant on its site, with its neighbours moved out or in, with a bond broken in either of two ways, and shaken. r²SCAN then relaxed the lowest few there, each with the symmetry that it nearly had, and the best once more with no symmetry and a bond stretched. The lowest, and up to three others that might be lower at this concentration, were then relaxed in this cell. A form with less symmetry is taken only if it's lower by about 0.03 eV. In r²SCAN, a dopant whose valence differs from the replaced atom's began with a moment, and unless one is given lost it, or was lower without it. A hybrid's own relaxation, which wasn't run, might trap a carrier that this leaves free.", "site": "Si site, beside 4 Ge", "point_group": "-43m", "keeps_the_site's_symmetry": true, "dopant's_move_ang": 0.0, "bonds_ang": ["Ge 2.577", "Ge 2.577", "Ge 2.577", "Ge 2.577"], "the_replaced_atom's_bonds_ang": ["Ge 2.402", "Ge 2.402", "Ge 2.402", "Ge 2.402"], "atoms_near_the_dopant_ang": ["Tl 0.000 0.000 0.000", "Ge 1.488 -1.488 1.488", "Ge 1.488 1.488 -1.488", "Ge -1.488 -1.488 -1.488", "Ge -1.488 1.488 1.488", "Si 2.797 2.797 -0.011", "Si -2.797 -2.797 -0.012", "Si 2.797 -0.012 2.797", "Si 0.011 -2.797 2.797", "Si -2.797 -0.012 -2.797", "Si 0.012 2.797 -2.797", "Si -0.012 2.797 2.797", "Si -2.797 0.011 2.797", "Si -2.797 2.797 0.012", "Si -0.012 -2.797 -2.797", "Si 2.797 0.012 -2.797", "Si 2.797 -2.797 0.012"]}, "lattice_strain": {"method": "r²SCAN in VASP 6.6.1 (our patched build): the doped cell's stress, less the undoped cell's and corrected for the plane waves' cutoff and the forces left on its atoms, over the host's stiffness. This is the strain that would free the cell, to first order, averaged over the dopant's orientations. It includes the free carriers' own effect. The bands below are at the undoped lattice, and the gap's further change is the undoped host's under this strain, in r²SCAN.", "known_error": "Against measured lattices, for 17 dopants in Si, Ge, diamond, GaAs, GaSb and two oxides, the median error in the strain over the dopants' density was 0.25 Å³, or 9%, with every sign right, which passed our check. In those oxides, Nb's in SrTiO₃ was 1% too large, and Sn's in In₂O₃ 37% too small. It has no layered host.", "mean_linear_strain_percent": 0.167, "linear_strain_over_the_dopants'_density_ang3": 4.57, "gap's_further_change_eV": 0.008}, "bands": {"method": "Each method is a self-consistent run in VASP 6.6.1 (our patched build) on the structure above, with a Gaussian smearing of 0.08 eV and no spin–orbit coupling. Our own script unfolds its orbitals by projecting them on the host's Bloch states. A doped cell's band edge is where most of the weight of the host's edge state has gone, so the dopant's own states may lie in the gap beyond it. Where the dopant splits degenerate states, an edge or valley is the mean of those that fold onto one k-point of the cell. Changes are from the same cell with no dopant, and an edge's own shift is against the mean potential at the cores of the host's atoms beyond the dopant's neighbours. A share on an atom is that of the weight within all the atoms' spheres. Carriers count as free where over half of their orbital (or 35%, if that gives a whole number of them) lies on the host's few states nearest the edge, or nearly all on its nearest dozen, and the edge itself holds some. Two filled orbitals that share one such state evenly count as one. The plane waves reach 330 eV, with the PAW files Ge_GW, Si_GW and Tl_d_GW. The undoped host's Fermi surface for that many carriers comes from fine k-meshes of its primitive cell, in the same method, at 0 K, and gives the rigid bands' values. The unfolded band's shift and slope at 4 pairs of k-points then give the values with the dopant, and those with the same carriers in a uniform background in its place. Those points lie away from the array's Bragg planes, on HSE06's surface for the nearest of 0.5, 1, 2 or 3 carriers in the cell. An ordered array also slows an orbital just by mixing in the host's states that it folds nearby, as a random alloy wouldn't. So the slope is divided by that which the same mixture of up to 14 of the nearest would have in the rigid bands. The Fermi level and the edges keep the array's repulsion between those states, except among nearly level ones, whose mean is taken. The optical mass is ne²/ε₀ωp², with ωp unscreened, so a measured plasma edge lies lower by about √ε∞. It has no enhancement by phonons. None of these functionals has the carriers' dynamical screening, which narrows a real doped crystal's gap, and only the hybrid has part of their exchange.", "known_error": "The masses missed our check against measured plasma energies: for 10 pairs of host and dopant, HSE06's median error was 32%, and the meta-GGAs' 19 to 34%. In HSE06, Mo in In₂O₃ got no mass, and counts as a miss. P in Ge was within 1%, Sn in In₂O₃ about 10% too light, C in GaAs 45% too heavy, and Nb in SrTiO₃ 65% too light. Two labs' masses for Al in ZnO themselves differ by a factor of 1.8. The rise of the absorption edge, or of the Fermi level over the valence edge, missed our check: for 10 donors in oxides and GaN, HSE06's was always above the measured one, by a median of 0.24 eV, or 82%, and the meta-GGAs' by 0.23 to 0.29 eV. It had the right order in 39 of the 41 pairs of one lab's samples that differ by over 0.05 eV. The gap's narrowing by carriers missed our check: for Si in β-Ga₂O₃ and Zn in GaAs, HSE06 gave only about 12% of that inferred from measurements, and the meta-GGAs about 5%. In our tests on F in ZnO and Al in Si, a cutoff of 620 eV with finer grids moved the meta-GGAs' change of gap, Fermi level and mass by at most 1%. For Al in 54 atoms of Si, a finer k-mesh moved HSE06's by 3%, 1% and under 1%. The array's shape matters. For 147 dopants in two shapes of cell, scaled to one concentration, r²SCAN's change of gap differed by a median of 0.012 eV (28% of it), and for one in ten by over 0.04 eV, or more than its own size. Between two shapes of cell, for 120 donors and acceptors in r²SCAN, the dopant's effect on the Fermi level differed by a median of 0.006 eV (2% of its depth), and for one in ten by over 0.04 eV (9%). Its effect on the mass differed by under 4% of the mass for nine in ten.", "r²SCAN, a meta-GGA": {"k_mesh": "5×5×5, through Γ", "spin": "It was started with a moment, and lost it.", "outcome": "Each dopant gives 1 free hole to the host's valence band, or 3.7×10²⁰ cm⁻³.", "undoped_gap_eV": 0.774, "gap_change_eV": -0.122, "conduction_edge": {"shift_eV": 0.025, "weight_kept_percent": 98, "on_the_dopant_percent": 0.5}, "valence_edge": {"shift_eV": 0.147, "weight_kept_percent": 80, "on_the_dopant_percent": 5.8, "split_between": [{"shift_eV": -0.401, "weight_percent": 19}, {"shift_eV": 0.147, "weight_percent": 80}]}, "next_valleys": [{"band": "conduction", "at": "L", "from_the_edge_when_undoped_eV": 0.421, "change_eV": -0.006}], "free_holes": {"with_the_dopant": {"fermi_level_below_the_valence_edge_eV": 0.178, "fermi_level_below_the_conduction_edge_eV": 0.83, "optical_mass_in_electron_masses": 0.322, "unscreened_plasma_energy_eV": 1.25}, "undoped_in_a_uniform_background": {"gap_change_eV": 0.008, "fermi_level_below_the_valence_edge_eV": 0.19, "optical_mass_in_electron_masses": 0.292, "unscreened_plasma_energy_eV": 1.32}, "undoped_with_rigid_bands": {"fermi_level_below_the_valence_edge_eV": 0.19, "optical_mass_in_electron_masses": 0.292, "unscreened_plasma_energy_eV": 1.32, "states_at_the_fermi_level_per_eV_cm3": 3e+21}, "rigid_bands'_change_with_spin_orbit_coupling": {"fermi_level's_depth_eV": 0.053, "optical_mass_percent": 15}}, "band_at_the_fermi_surface": {"slope_over_the_undoped_band's": 0.9, "at_each_pair_of_k_points": [0.91, 0.91, 0.9, 0.9], "with_only_the_seven_nearest_put_down_to_the_array": 0.9, "with_the_array's_own_slowing": 0.8, "weight_kept_percent": 72, "on_the_dopant_percent": 6.7, "mostly_in_its_shell": "p", "on_the_replaced_atom_when_undoped_percent": 0.6}}, "TASK, a meta-GGA made for band gaps": {"k_mesh": "5×5×5, through Γ", "spin": "It was started with a moment, and lost it.", "outcome": "Each dopant gives 1 free hole to the host's valence band, or 3.7×10²⁰ cm⁻³.", "undoped_gap_eV": 1.105, "gap_change_eV": -0.133, "conduction_edge": {"shift_eV": 0.026, "weight_kept_percent": 98, "on_the_dopant_percent": 0.5}, "valence_edge": {"shift_eV": 0.159, "weight_kept_percent": 81, "on_the_dopant_percent": 5.7, "split_between": [{"shift_eV": -0.454, "weight_percent": 18}, {"shift_eV": 0.159, "weight_percent": 81}]}, "next_valleys": [{"band": "conduction", "at": "L", "from_the_edge_when_undoped_eV": 0.541, "change_eV": -0.01}], "free_holes": {"with_the_dopant": {"fermi_level_below_the_valence_edge_eV": 0.195, "fermi_level_below_the_conduction_edge_eV": 1.168, "optical_mass_in_electron_masses": 0.298, "unscreened_plasma_energy_eV": 1.3}, "undoped_in_a_uniform_background": {"gap_change_eV": 0.009, "fermi_level_below_the_valence_edge_eV": 0.213, "optical_mass_in_electron_masses": 0.267, "unscreened_plasma_energy_eV": 1.37}, "undoped_with_rigid_bands": {"fermi_level_below_the_valence_edge_eV": 0.213, "optical_mass_in_electron_masses": 0.267, "unscreened_plasma_energy_eV": 1.38, "states_at_the_fermi_level_per_eV_cm3": 2.7e+21}}, "band_at_the_fermi_surface": {"slope_over_the_undoped_band's": 0.89, "at_each_pair_of_k_points": [0.9, 0.9, 0.89, 0.89], "with_only_the_seven_nearest_put_down_to_the_array": 0.89, "with_the_array's_own_slowing": 0.79, "weight_kept_percent": 72, "on_the_dopant_percent": 6.9, "mostly_in_its_shell": "p", "on_the_replaced_atom_when_undoped_percent": 0.6}}, "LAK, a meta-GGA made for gaps and bonding": {"k_mesh": "5×5×5, through Γ", "spin": "It was started with a moment, and lost it.", "outcome": "Each dopant gives 1 free hole to the host's valence band, or 3.7×10²⁰ cm⁻³.", "undoped_gap_eV": 1.111, "gap_change_eV": -0.157, "conduction_edge": {"shift_eV": 0.025, "weight_kept_percent": 98, "on_the_dopant_percent": 0.5}, "valence_edge": {"shift_eV": 0.181, "weight_kept_percent": 74, "on_the_dopant_percent": 7.5, "split_between": [{"shift_eV": -0.353, "weight_percent": 25}, {"shift_eV": 0.181, "weight_percent": 74}]}, "next_valleys": [{"band": "conduction", "at": "L", "from_the_edge_when_undoped_eV": 0.451, "change_eV": -0.007}], "free_holes": {"with_the_dopant": {"fermi_level_below_the_valence_edge_eV": 0.167, "fermi_level_below_the_conduction_edge_eV": 1.122, "optical_mass_in_electron_masses": 0.358, "unscreened_plasma_energy_eV": 1.19}, "undoped_in_a_uniform_background": {"gap_change_eV": 0.007, "fermi_level_below_the_valence_edge_eV": 0.187, "optical_mass_in_electron_masses": 0.307, "unscreened_plasma_energy_eV": 1.28}, "undoped_with_rigid_bands": {"fermi_level_below_the_valence_edge_eV": 0.187, "optical_mass_in_electron_masses": 0.307, "unscreened_plasma_energy_eV": 1.28, "states_at_the_fermi_level_per_eV_cm3": 3.1e+21}}, "band_at_the_fermi_surface": {"slope_over_the_undoped_band's": 0.86, "at_each_pair_of_k_points": [0.87, 0.86, 0.85, 0.85], "with_only_the_seven_nearest_put_down_to_the_array": 0.86, "with_the_array's_own_slowing": 0.72, "weight_kept_percent": 63, "on_the_dopant_percent": 8.8, "mostly_in_its_shell": "p", "on_the_replaced_atom_when_undoped_percent": 0.6}, "notes": ["The mass with the dopant is rough, and may change much with the cell, since the band keeps only 63% of its weight at the sampled k-points."]}, "no_result": {"HSE06": "It wasn't run in this cell."}, "agreement": "The methods agree on the number of free carriers. At the undoped lattice the gap narrows in r²SCAN, TASK and LAK. Against the rigid bands', the optical mass rises in r²SCAN, TASK and LAK."}, "run_times": ["PBEsol relaxation of a doped cell in VASP, 6 runs (64 atoms): 241 to 495 s each on 8 vCPUs (AMD EPYC).", "r²SCAN relaxation of a doped cell in VASP (64 atoms): 428 s on 16 vCPUs (AMD EPYC).", "r²SCAN relaxation of a doped cell in VASP, 3 runs (64 to 128 atoms): 751 to 1,036 s each on 32 vCPUs (AMD EPYC).", "r²SCAN bands of the doped cell in VASP, 2 runs (128 atoms): 1,612 to 2,953 s each on 32 vCPUs (AMD EPYC, Intel Xeon).", "r²SCAN stress of the doped cell in VASP (128 atoms): 4,085 s on 32 vCPUs (Intel Xeon).", "r²SCAN stress of the undoped cell in VASP (128 atoms): 1,662 s on 32 vCPUs (AMD EPYC).", "r²SCAN bands of the undoped cell in VASP (128 atoms): 986 s on 32 vCPUs (AMD EPYC).", "r²SCAN bands of the undoped cell with carriers in a uniform background in VASP (128 atoms): 1,625 s on 32 vCPUs (AMD EPYC).", "TASK bands of the doped cell in VASP (128 atoms): 5,375 s on 32 vCPUs (Intel Xeon).", "TASK bands of the undoped cell in VASP (128 atoms): 1,532 s on 32 vCPUs (AMD EPYC).", "TASK bands of the undoped cell with carriers in a uniform background in VASP (128 atoms): 2,264 s on 32 vCPUs (AMD EPYC).", "LAK bands of the doped cell in VASP (128 atoms): 3,081 s on 32 vCPUs (AMD EPYC).", "LAK bands of the undoped cell in VASP (128 atoms): 1,574 s on 32 vCPUs (AMD EPYC).", "LAK bands of the undoped cell with carriers in a uniform background in VASP (128 atoms): 1,281 s on 32 vCPUs (AMD EPYC)."]}